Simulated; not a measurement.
{"formula": "HfMnGa2", "space_group": "Pnma", "property": "relaxed structure and formation energy", "method": {"name": "r²SCAN", "program": "dft", "known_error": "On magnetic metals in our tests, it missed measured formation enthalpies by 0.08 eV per atom and volumes by 2% on average. Its competing phases and elements may have used any of our builds. Put on one zero, their energies agreed within 0.13 meV per atom in nine of ten, but about one magnetic run in fifty ended in another state."}, "notes": ["A learned potential took the relaxation's first steps, and DFT finished it. No distortion of lower symmetry was looked for, except any that an order of spins or orbitals brings, so the crystal may be unstable against one.", "The values with spin–orbit coupling rest on a further run, with no atom moved and the spins started along c. All the others leave it out.", "The hull is built from a list of measured and predicted phases of these elements, in the same method. Most of those were relaxed by a learned potential and then loosely by DFT, which in a few left the potential's cell as it was.", "In our tests the cohesive energies of 22 transition metals missed by 0.4 eV per atom on average, and a compound carries its elements' errors in proportion.", "The states at the Fermi level are averaged over about 0.1 eV.", "A label such as Hf1 counts that element's sites, in the structure's order.", "The formation energy is relative to hcp Hf, antiferromagnetic δ-Mn (lower in r²SCAN than its usual form) and α-Ga.", "Our list of phases has no other structure of this formula, so none was compared.", "r²SCAN can give a metal moments that are too large, or that the real one lacks, and can choose the wrong order."], "caution": "Some of these results are doubtful; see the notes after them.", "structure": {"cell": {"a": 10.1, "b": 8.443, "c": 9.081}, "sites": [["Hf", "4c", 0.18, 0.25, 0.1664], ["Hf", "8d", 0.0454, 0.5223, 0.6683], ["Mn", "4a", 0, 0, 0], ["Mn", "8d", 0.2498, 0.0005, 0.4183], ["Ga", "4c", 0.0979, 0.25, 0.8564], ["Ga", "4c", 0.1259, 0.25, 0.4843], ["Ga", "4c", 0.3824, 0.25, 0.9398], ["Ga", "4c", 0.3968, 0.25, 0.381], ["Ga", "8d", 0.1821, 0.5845, 0.171]], "relaxed_in": "r²SCAN", "before_relaxation": {"source": "a calculated one from the Materials Project", "space_group": "Pnma", "cell": {"a": 10.056, "b": 8.438, "c": 9.008}, "sites": [["Hf", "4c", 0.1797, 0.25, 0.1633], ["Hf", "8d", 0.0495, 0.5264, 0.6689], ["Mn", "4a", 0, 0, 0], ["Mn", "8d", 0.25, 0.0001, 0.4219], ["Ga", "4c", 0.0955, 0.25, 0.857], ["Ga", "4c", 0.1276, 0.25, 0.487], ["Ga", "4c", 0.3811, 0.25, 0.9342], ["Ga", "4c", 0.3952, 0.25, 0.3888], ["Ga", "8d", 0.1803, 0.5794, 0.1732]]}}, "values": {"formation_energy_eV_per_atom": -0.43, "energy_above_hull_meV_per_atom": 0, "cohesive_energy_eV_per_atom": 4.25, "band_gap_eV": 0.0, "states_at_fermi_level_per_eV_per_atom": 0.51, "unenhanced_sommerfeld_coefficient_mJ_per_K2_per_mol_of_atoms": 1.2, "density_g_per_cm3": 9.6, "volume_Å3_per_atom": 16.13, "magnetic_order": "ferrimagnetic", "kind_of_order_is_decided_in_this_method": true, "net_moment_μB_per_formula_unit": 1.04, "formation_energy_with_spin_orbit_eV_per_atom": -0.43, "band_gap_with_spin_orbit_eV": 0.0, "states_at_fermi_level_with_spin_orbit_per_eV_per_atom": 0.5, "dimensions_of_bonding": 3, "is_polar": false, "nearest_neighbours_Å": {"Mn–Ga": 2.45, "Hf–Ga": 2.79}, "neighbours": {"Hf1": "7 Ga at 2.82 to 2.94 Å, 6 Mn (4 at 3.17 and 2 at 3.19 Å) and 4 Hf (2 at 3.34 and 2 at 3.37 Å)", "Hf2": "8 Ga at 2.79 to 2.99 Å, 4 Mn at 3.05 to 3.09 Å and 3 Hf (1 at 3.21, 1 at 3.34 and 1 at 3.37 Å)", "Mn1": "6 Ga (2 at 2.51, 2 at 2.59 and 2 at 2.67 Å), 2 Mn at 2.63 Å and 4 Hf (2 at 3.05 and 2 at 3.17 Å) [icosahedron]", "Mn2": "6 Ga at 2.45 to 2.67 Å, 1 Mn at 2.63 Å and 5 Hf at 3.07 to 3.19 Å [icosahedron]", "Ga1": "4 Mn at 2.67 Å, 3 Hf (2 at 2.91 and 1 at 2.93 Å) and 6 Ga at 2.97 to 3.16 Å", "Ga2 and Ga3": "2 Mn at 2.51 to 2.52 Å, 4 Ga (1 at 2.55 and 3 at 2.89 to 2.97 Å) and 5 Hf at 2.90 to 2.99 Å", "Ga4": "4 Mn (2 at 2.59 and 2 at 2.60 Å), 4 Hf (2 at 2.79, 1 at 2.89 and 1 at 2.93 Å) and 4 Ga (1 at 2.89, 2 at 3.09 and 1 at 3.13 Å) [distorted icosahedron]", "Ga5": "3 Mn (1 at 2.45, 1 at 2.50 and 1 at 2.51 Å), 6 Ga at 2.80 to 3.16 Å and 3 Hf (1 at 2.82, 1 at 2.87 and 1 at 2.90 Å) [distorted icosahedron]"}, "lowest_mixture_of_other_formulas": [{"formula": "Hf3Mn2Ga6", "space_group": "Pmmn", "share_of_atoms": 0.786, "formation_energy_eV_per_atom": -0.46, "structure_is_from": "the Materials Project"}, {"formula": "Mn3Ga", "space_group": "I4/mmm", "share_of_atoms": 0.143, "formation_energy_eV_per_atom": -0.172, "structure_is_from": "the Materials Project"}, {"formula": "HfGa", "space_group": "I4_1/amd", "share_of_atoms": 0.071, "formation_energy_eV_per_atom": -0.604, "structure_is_by_analogy": true}], "energy_above_that_mixture_meV_per_atom": -1}, "notes_on_the_results": {"notes": ["The HfGa in the mixture lies 29 meV per atom below a measured form, which is in space group Pbcm (COD 1522450).", "The relaxed crystal is itself among the listed phases, one from the Materials Project, and the Materials Project or the COD lists a sample in its space group.", "A non-collinear magnetic order, of which none was calculated, is likely to be lower.", "In its magnetic order, a distortion shifts atoms by up to 0.05 Å, which is averaged out in the structure that is given."]}, "run_times": {"relaxation_and_ground_state": ["The learned potential PET-OMat, first guess at the structure, which DFT may not use (48 atoms): 9 s on 4 vCPUs (AMD EPYC).", "r²SCAN single point, 23 runs (spin-polarised): from 32 s (48 atoms, 72 k-points, light settings) to 5.3 min (96 atoms, 64 k-points) on 16 vCPUs (AMD EPYC), summing to 38 min.", "r²SCAN relaxation, 4 runs (spin-polarised): from 2.6 min (48 atoms, 54 k-points, 8 steps) to 5.1 min (96 atoms, 24 k-points, 5 steps) on 16 vCPUs (AMD EPYC), summing to 16 min.", "r²SCAN single point with band energies (48 atoms, 128 k-points, bands at 93 k-points, spin-polarised): 11 min on 16 vCPUs (AMD EPYC).", "r²SCAN single point with density of states (48 atoms, 36 k-points, 288-point k-mesh for the density of states, spin-polarised): 3.9 min on 16 vCPUs (AMD EPYC).", "r²SCAN+SOC single point with density of states (48 atoms, 36 k-points, 288-point k-mesh for the density of states): 11 min on 16 vCPUs (AMD EPYC).", "Together these used 21 vCPU-hours."]}}